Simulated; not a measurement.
{"formula": "MgInBr3", "space_group": "Pnma", "property": "relaxed structure and formation energy", "method": {"name": "r²SCAN+rVV10", "program": "dft", "known_error": "On compounds with a large volume per atom in our tests, it missed measured formation enthalpies by 0.06 eV per atom and volumes by 1.7% on average. Its competing phases and elements may have used any of our builds. Put on one zero, their energies agreed within 0.13 meV per atom in nine of ten, but about one magnetic run in fifty ended in another state."}, "notes": ["The hull is built from a list of measured and predicted phases of these elements, in the same method. Most of those were relaxed by a learned potential and then loosely by DFT, which in a few left the potential's cell as it was.", "A label such as Br1 counts that element's sites, in the structure's order.", "The formation energy is relative to hcp Mg, fcc In and solid Br₂.", "The gap of a halide in r²SCAN+rVV10 is typically 25 to 35% too narrow, by our tests."], "values": {"formation_energy_eV_per_atom": -1.319, "energy_above_hull_meV_per_atom": 4, "cohesive_energy_eV_per_atom": 3.1, "band_gap_eV": 2.06, "gap_is_direct": false, "least_direct_gap_eV": 2.48, "density_g_per_cm3": 4.47, "volume_Å3_per_atom": 28.15, "magnetic_order": "none", "dimensions_of_bonding": 3, "is_polar": false, "nearest_neighbours_Å": {"Mg–Br": 2.6, "In–Br": 3.17}, "neighbours": {"Mg": "6 Br (1 at 2.60, 2 at 2.66 and 3 at 2.72 Å) [MgBr₆ octahedron, angles 86 to 95°]", "In": "8 Br at 3.17 to 3.54 Å", "Br1": "3 Mg at 2.72 Å and 1 In at 3.44 Å", "Br2": "2 Mg at 2.66 Å (95° apart) and 3 In (1 at 3.33 and 2 at 3.54 Å)", "Br3": "1 Mg at 2.60 Å and 4 In (2 at 3.17 and 2 at 3.47 Å)"}, "shortest_distances_of_other_pairs_Å": {"Mg–Mg": 3.93, "In–In": 3.93}, "lowest_mixture_of_other_formulas": [{"formula": "MgBr2", "space_group": "P-3m1", "share_of_atoms": 0.6, "formation_energy_eV_per_atom": -1.71, "structure_is_from": "the Materials Project"}, {"formula": "InBr", "space_group": "Cmcm", "share_of_atoms": 0.4, "formation_energy_eV_per_atom": -0.741, "structure_is_from": "the Materials Project"}], "energy_above_that_mixture_meV_per_atom": 4}, "measured": ["Measured at an unlisted temperature: a = 9.440 Å, b = 3.954 Å and c = 15.374 Å (Zeitschrift für Kristallographie - New Crystal Structures 212, 5, 1997; COD 8103868). The relaxed volume is 1.9% smaller. In the measured cell, the relaxed fractional coordinates put every atom within 0.16 Å of its measured place.", "Measured: volume 28.69 Å³/atom (diffraction)."], "structure": {"cell": {"a": 9.415, "b": 3.926, "c": 15.235}, "sites": [["Mg", "4c", 0.1612, 0.25, 0.0553], ["In", "4c", 0.4666, 0.25, 0.8248], ["Br", "4c", 0.0241, 0.25, 0.8982], ["Br", "4c", 0.1725, 0.25, 0.4977], ["Br", "4c", 0.2752, 0.25, 0.2108]], "relaxed_in": "r²SCAN+rVV10", "before_relaxation": {"source": "a measured one from the Crystallography Open Database", "space_group": "Pnma", "cell": {"a": 9.44, "b": 3.954, "c": 15.374}, "sites": [["Mg", "4c", 0.1619, 0.25, 0.0543], ["In", "4c", 0.4502, 0.25, 0.8236], ["Br", "4c", 0.0228, 0.25, 0.8992], ["Br", "4c", 0.1738, 0.25, 0.4979], ["Br", "4c", 0.2755, 0.25, 0.2095]]}}, "notes_on_the_results": {"notes": ["DFT reaches this structure both by itself and after a learned potential has taken the relaxation's first steps. No distortion of lower symmetry was looked for, except any that an order of spins or orbitals brings, so the crystal may be unstable against one.", "Through its 6 Br, Mg shares edges with 4 Mg and 5 In, and corners with 3 In. Through its 8 Br, In shares faces with 2 In, edges with 5 Mg and 4 In, and corners with 3 Mg and 4 In.", "Another structure of this formula, one built by analogy with a form of CaInBr₃, in space group Cmcm, lies 12 meV per atom above the crystal.", "No moments survive from a start with parallel spins.", "The band gap is indirect, from a point near k = (0.11, 0, 0) to a point near k = (0, 0.49, 0). The least direct gap lies at a point near k = (0, 0.49, 0). Here k is in the reciprocal axes of the conventional cell."]}, "run_times": {"relaxation_and_ground_state": ["r²SCAN+rVV10 single point, 2 runs (20 atoms, 16 k-points, spin-polarised): 21 to 23 s each on 4 vCPUs (AMD EPYC).", "r²SCAN+rVV10 relaxation, 4 runs (20 atoms): from 10 s (12 k-points, 5 steps) to 16 s (16 k-points, 7 steps) on 16 vCPUs (AMD EPYC), summing to 49 s.", "r²SCAN+rVV10 single point with band energies, 3 runs (20 atoms, 20 k-points): from 9 s (bands at 42 k-points) to 14 s (bands at 14 k-points) on 16 vCPUs, summing to 32 s.", "r²SCAN+rVV10 single point with band energies, 2 runs (20 atoms, 20 k-points): 12 s (bands at 7 k-points) and 17 s (bands at 5 k-points) on 4 vCPUs (AMD EPYC).", "Together these used 26 vCPU-minutes."]}}